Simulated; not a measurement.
{"formula": "K3Cr(AsO4)2", "space_group": "P-3m1", "property": "effective masses", "method": {"name": "r²SCAN+U without spin–orbit coupling or phonons, as the bare bands' conductivity masses, averaged over each edge's carriers at 300 K", "program": "The DFT code and BoltzTraP2 26.3.1"}, "notes": ["A carrier's mass is the harmonic mean over directions.", "The distance to the next band is the least at one k-point, among the states within 0.1 eV of the edge.", "The masses are averaged over magnetic domains.", "The moments are held in their order, which a real crystal may have lost at 300 K. Another order, even of nearly the same energy, can halve or double a heavy mass.", "Values are capped at 50 mₑ. A heavier mass is only rough, and the interpolation's noise can make it far too light.", "These masses can depend strongly on the U, and with the same U two codes differed by a quarter in one of our tests. Real carriers in such a crystal may hop as small polarons, which are left out.", "The remaining notes are on the crystal's structure and ground state.", "In our tests on oxides, the gap in r²SCAN with a U missed measured ones by 0.5 eV on average, and was about as often too wide as too narrow.", "r²SCAN+U can choose the wrong magnetic order, or give one to a crystal that really has none."], "caution": "Some of these results are doubtful; see the notes after them.", "structure": {"cell": {"a": 5.555, "c": 7.465}, "sites": [["K", "1a", 0, 0, 0], ["K", "2d", "1/3", "2/3", 0.2958], ["Cr", "1b", 0, 0, 0.5], ["As", "2d", "1/3", "2/3", 0.7367], ["O", "2d", "1/3", "2/3", 0.9568], ["O", "6i", 0.1669, 0.8331, 0.6599]], "relaxed_in": "r²SCAN+U (U = 1 eV on Cr)", "starting_structure": "a calculated one from the Alexandria database"}, "values": {"electron_mass_mₑ": 2.4, "electron_masses_by_direction_mₑ": {"in the ab plane": 1.6, "along c": "over 50"}, "electron_density_of_states_mass_mₑ": 4.4, "effective_density_of_conduction_states_at_300_K_per_cm3": 2.3e+20, "distance_to_the_next_conduction_band_of_its_spin_eV": 0.24, "hole_mass_mₑ": 4.8, "hole_masses_by_direction_mₑ": {"in the ab plane": 3.2, "along c": "over 50"}, "hole_density_of_states_mass_mₑ": 10, "effective_density_of_valence_states_at_300_K_per_cm3": 7.9e+20, "distance_to_the_next_valence_band_of_its_spin_eV": 0.09}, "ground_state": {"method": "r²SCAN+U", "program": "dft", "energy_above_hull_meV_per_atom": 41, "magnetic_order": "antiferromagnetic"}, "notes_on_the_results": {"notes": ["Electrons: 1.62 mₑ in the ab plane and 66 along c, with a harmonic mean of 2.40. Their density-of-states mass, with all bands and valleys, is 4.40 mₑ. At the edge's own wavevector, the next band of its spin lies 0.35 eV higher. Among the states within 0.1 eV of the edge, that vertical distance falls to about 0.24 eV.", "Holes: 3.25 mₑ in the ab plane and 140 along c, with a harmonic mean of 4.82. Their density-of-states mass, with all bands and valleys, is 10.0 mₑ. At the edge's own wavevector, the next band of its spin lies 0.16 eV lower. Among the states within 0.1 eV of the edge, that vertical distance falls to about 0.09 eV.", "The magnetic cell is twice as large as the crystal's primitive cell. That folds the bands, so the next band can be the same one, brought from another wavevector."], "on_the_method": {"known_error": "We have no test on magnets or on bands as narrow as its holes', whose masses depend strongly on the functional and the U, and whose real carriers often hop as small polarons."}}, "run_times": {"this_property": ["r²SCAN+U single point with band energies, 6 runs (28 atoms, 144 k-points, spin-polarised): from 14 s (bands at 2 k-points) to 3.7 min (bands at 268 k-points) on 16 vCPUs, summing to 13 min.", "BoltzTraP2, band interpolation and Boltzmann transport (28 atoms, 16 bands, 539 irreducible k-points): 6 s on 4 vCPUs (Intel Xeon).", "Together these used 3.6 vCPU-hours."]}}